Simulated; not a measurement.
{"formula": "Fe3O4", "space_group": "P2/m", "property": "magnetic ground state among collinear orders", "method": {"name": "r²SCAN+U (U = 2.5 eV on Fe)", "program": "dft", "known_error": "On oxides and halides with a U in our tests, it told rightly whether a magnet has a net moment or is an antiferromagnet in 158 of 184, missed measured ordered moments by 0.3 μB on average, and gave an order to 10 of 11 that really have none. Its competing phases and elements may have used any of our builds. Put on one zero, their energies agreed within 0.13 meV per atom in nine of ten, but about one magnetic run in fifty ended in another state."}, "notes": ["The moments are spins alone, and a site's is that within a sphere whose radius is about 0.4 of its atom's shortest bond.", "A label such as Fe1 counts that element's sites, in the structure's order.", "A real form can lie above another if it is made at high pressure or temperature. DFT can also misrank two forms, as r²SCAN puts rutile above anatase, and hcp Co above bcc.", "In our tests on oxides, the gap in r²SCAN with a U missed measured ones by 0.5 eV on average, and was about as often too wide as too narrow."], "caution": "Some of these results are doubtful; see the notes after them.", "values": {"magnetic_order": "ferrimagnetic", "kind_of_order_is_decided_in_this_method": true, "net_moment_μB_per_formula_unit": 5.0, "magnetisation_T": 0.77, "site_moments_μB": {"Fe1": 3.98, "Fe2": 3.51, "Fe3": 3.93, "Fe4": 3.44, "Fe5": -3.72, "Fe6": -3.26, "Fe7": 3.93, "O1": 0.12, "O2": 0.07, "O3": 0.26, "O4": 0.23, "O5": 0.06, "O6": 0.22}, "list_of_orders": [{"order": "the ground state's order (spins opposed in none of the Fe7–Fe7 pairs at 2.99 Å, none of the Fe1–Fe2 pairs at 2.99 Å, none of the Fe3–Fe4 pairs at 2.99 Å, none of the Fe2–Fe7 pairs at 3.02 Å and all of the Fe3–Fe5 pairs at 3.51 Å)", "energy_meV_per_magnetic_atom": -144}, {"order": "spins opposed in none of the Fe7–Fe7 pairs at 2.99 Å, all of the Fe1–Fe2 pairs at 2.99 Å, none of the Fe3–Fe4 pairs at 2.99 Å, all of the Fe2–Fe7 pairs at 3.02 Å and all of the Fe3–Fe5 pairs at 3.51 Å", "energy_meV_per_magnetic_atom": -135}, {"order": "spins opposed in none of the Fe7–Fe7 pairs at 2.99 Å, all of the Fe1–Fe2 pairs at 2.99 Å, none of the Fe3–Fe4 pairs at 2.99 Å, none of the Fe2–Fe7 pairs at 3.02 Å and all of the Fe3–Fe5 pairs at 3.51 Å", "energy_meV_per_magnetic_atom": -129}, {"order": "spins opposed in all of the Fe7–Fe7 pairs at 2.99 Å, all of the Fe1–Fe2 pairs at 2.99 Å, none of the Fe3–Fe4 pairs at 2.99 Å, half of the Fe2–Fe7 pairs at 3.02 Å and all of the Fe3–Fe5 pairs at 3.51 Å", "energy_meV_per_magnetic_atom": -87}, {"order": "parallel spins", "energy_meV_per_magnetic_atom": 0}]}, "measured": ["The measured magnetic order is ferrimagnetic, with the tetrahedral and octahedral sites' moments antiparallel, for the crystal whose published structure has space group Fd-3m (quoted by Mathon et al., arXiv:physics/0407014, 2004).", "The measured net moment is 4.07 μB per formula unit, on a bulk sample, for the crystal whose published structure has space group Fd-3m (quoted by Kuschel et al., arXiv:1611.04402, 2016).", "A real order can be non-collinear, or repeat over a longer distance than any of the few arrangements that are calculated.", "A measured moment includes the orbital part, which a calculation without spin–orbit coupling leaves out.", "Measured on Fe3O4 (inverse spinel, Fd-3m): saturation magnetisation 0.603 T (saturation).", "Measured on Fe3O4 (spinel, Fd-3m): saturation magnetisation 0.6 T (298 K).", "Measured on Fe3O4 (inverse spinel, Fd-3m): saturation moment per atom 0.57 μB (0 K, rounded value).", "Measured on Fe3O4 (magnetite): saturation moment per atom 0.586 μB (saturation moment per formula unit, 0 K).", "Measured on Fe3O4 (Fd-3m): saturation moment per atom 0.6 μB (0 K)."], "structure": {"cell": {"a": 5.938, "b": 5.974, "c": 8.565, "beta": 90.14}, "sites": [["Fe", "1a", 0, 0, 0], ["Fe", "1d", 0.5, 0, 0], ["Fe", "1f", 0, 0.5, 0.5], ["Fe", "1h", 0.5, 0.5, 0.5], ["Fe", "2m", 0.2481, 0, 0.6217], ["Fe", "2n", 0.251, 0.5, 0.8782], ["Fe", "4o", 0.2508, 0.251, 0.2511], ["O", "2m", 0.007, 0, 0.2424], ["O", "2m", 0.4846, 0, 0.2568], ["O", "2n", 0.018, 0.5, 0.2669], ["O", "2n", 0.4789, 0.5, 0.2619], ["O", "4o", 0.2385, 0.2542, 0.4917], ["O", "4o", 0.2422, 0.2357, 0.0207]], "relaxed_in": "r²SCAN+U (U = 2.5 eV on Fe)", "starting_structure": "a calculated one from the Materials Project"}, "ground_state": {"method": "r²SCAN+U", "program": "dft", "energy_above_hull_meV_per_atom": 9}, "notes_on_the_results": {"notes": ["By their coarse meshes of k-points, the list's energies can be several meV off.", "The crystal lies 9 meV per atom above another structure of this formula, one from the Materials Project in space group Imma.", "Spins are parallel out to 3.01 Å, and opposed in all of the Fe3–Fe5 pairs at 3.49 Å and in all of the Fe2–Fe6 pairs at 3.49 Å.", "This is the lowest state found from 90 collinear starts. The list's distances and energies, per Fe, are from rougher runs with fewer k-points, on the structure relaxed from parallel spins. With the two compared states relaxed and with the full k-points, this state lies 151 meV per Fe below parallel spins. The list leaves out further states, from −120 up.", "The electrons with a U may settle in several states, and this is the lowest that a search found in this cell."]}}